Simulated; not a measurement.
{"formula": "WMoF6", "space_group": "R-3", "property": "lattice thermal conductivity", "of": {"temperature_K": 300}, "method": {"name": "the phonons' Boltzmann equation with three-phonon, four-phonon and isotope scattering but none by spins, and wave-like tunnelling between branches, on forces from r²SCAN+U", "program": "The DFT code, phono3py 4.13 and FourPhonon 1.3, with our own scripts for the force constants", "known_error": "In our test of r²SCAN near 300 K on 44 crystals that are bonded in three dimensions, it lay typically 13% above single crystals' measured values and 50% above polycrystals', and one in ten was off by a factor of 2. None of those was a metal or a magnet, or held hydrogen."}, "notes": ["W and Mo are ordered here on sites with like surroundings, over which a real sample may mix them at random. The conductivity is the ordered model's. Scattering by disorder is left out, so the disordered alloy's may be several times lower, above all where it mixes unlike masses.", "The conductivity is a mean over directions, for the perfect lattice as it is at 0 K, whether or not that survives to this temperature.", "The force constants were fitted to the forces in 170 randomly displaced supercells, with Born charges found by perturbation theory with PBEsol+U, on the crystal as relaxed in that, with a U of 4.38 eV on Mo and 6.2 eV on W.", "The forces are those of the ferrimagnetic state that was calculated, at 0 K. Heat that the spins carry is left out, and so is their scattering of phonons. That scattering would lower the lattice's part, above all where the spins are disordered. In our test at 300 K, MnF₂, MnO and MnTe, and NiO and Fe₂O₃ with a U, came out at 0.7 to 1.4 times their measured conductivities, but Cr₂O₃ at 3.4 times.", "The strongest bonds set the cubic forces' share, which says little of a loosely held atom.", "The carriers' medians are weighted by the heat that each mode carries, and that of the free path needn't be the product of the other two. These medians follow whichever modes still carry the heat, so more scattering can raise them.", "Branches are counted from the lowest at each wavevector.", "The phonons' mesh has 1,089 wavevectors, and a listed mode's share of the heat is that of all its equivalent wavevectors together. The modes nearest Γ also stand for the longer waves that the mesh misses, so their shares, and those of the lowest frequencies, depend on the mesh.", "Tunnelling between branches is in the conductivity, and is left out of the shares of the heat and of the medians.", "The heat capacity and the diffusivity too are the vibrations' alone.", "Wavevectors q are in the reciprocal axes of the conventional cell.", "The values leave out spin–orbit coupling.", "The remaining notes are on the crystal's structure and ground state.", "The gap in r²SCAN+U may be too narrow, but a U on Mo or W can also open a gap in a crystal that is really a metal.", "The magnetic orders were compared without spin–orbit coupling, which is strong on W, and can change which is lowest.", "r²SCAN+U can choose the wrong magnetic order, or give one to a crystal that really has none."], "values": {"conductivity_W_per_m_K": 6.8, "conductivity_by_axis_W_per_m_K": {"a": 5.7, "b": 5.7, "c": 8.9}, "isotopically_pure_conductivity_W_per_m_K": 6.8, "conductivity_in_100_nm_grains_W_per_m_K": 5.2, "conductivity_by_axis_within_one_100_nm_grain_W_per_m_K": {"a": 4.4, "b": 4.4, "c": 6.9}, "frequency_below_which_heat_is_carried_in_100_nm_grains_cm-1": {"50%": 59, "90%": 153}, "percent_of_heat_by_the_lowest_three_branches_in_100_nm_grains": 81, "lattice_thermal_diffusivity_mm2_per_s": 2.8, "isochoric_heat_capacity_MJ_per_m3_K": 2.45, "heat_carriers": {"median_free_path_nm": 21, "median_speed_km_per_s": 2.9, "median_lifetime_ps": 7.0, "percent_of_heat_capacity_that_carries_half_the_heat": 2.8}, "frequency_below_which_heat_is_carried_cm-1": {"50%": 51, "90%": 132}, "percent_of_heat_by_frequency_cm-1": {"0 to 25": 21, "25 to 50": 28, "50 to 75": 25, "75 to 100": 11, "100 to 125": 4, "125 to 150": 3, "150 to 175": 2, "175 to 200": 1, "200 to 225": 0, "over 225": 5}, "percent_of_heat_by_branch": {"1": 33, "2": 33, "3": 19, "4": 1, "5": 2, "6": 2, "7 to 24": 9}, "modes_that_carry_the_most_heat": [{"branch": 2, "at": "q = (1/11, 0, 0)", "equivalent_wavevectors": 6, "frequency_cm-1": 13, "speed_km_per_s": 3.5, "lifetime_ps": 74, "percent_of_heat": 4.8}, {"branch": 1, "at": "q = (1/11, 0, 0)", "equivalent_wavevectors": 6, "frequency_cm-1": 12, "speed_km_per_s": 3.3, "lifetime_ps": 66, "percent_of_heat": 3.8}, {"branch": 3, "at": "q = (1/11, 0, 0)", "equivalent_wavevectors": 6, "frequency_cm-1": 21, "speed_km_per_s": 3.9, "lifetime_ps": 25, "percent_of_heat": 2.1}, {"branch": 2, "at": "q = (0, 1/11, 1/3)", "equivalent_wavevectors": 6, "frequency_cm-1": 15, "speed_km_per_s": 2.8, "lifetime_ps": 46, "percent_of_heat": 1.8}, {"branch": 1, "at": "q = (0, 1/11, 1/3)", "equivalent_wavevectors": 6, "frequency_cm-1": 14, "speed_km_per_s": 2.4, "lifetime_ps": 46, "percent_of_heat": 1.4}, {"branch": 2, "at": "q = (2/11, 0, 0)", "equivalent_wavevectors": 6, "frequency_cm-1": 26, "speed_km_per_s": 3.5, "lifetime_ps": 22, "percent_of_heat": 1.0}, {"branch": 2, "at": "q = (2/11, −1/11, 1/3)", "equivalent_wavevectors": 6, "frequency_cm-1": 26, "speed_km_per_s": 3.4, "lifetime_ps": 19, "percent_of_heat": 0.9}, {"branch": 1, "at": "q = (2/11, −1/11, 1/3)", "equivalent_wavevectors": 6, "frequency_cm-1": 20, "speed_km_per_s": 2.7, "lifetime_ps": 29, "percent_of_heat": 0.9}], "heat_capacity_weighted_anharmonic_linewidth_percent_of_frequency": 3.4, "cubic_forces_at_classical_thermal_displacements_percent_of_harmonic": 20, "four_phonon_percent_of_heat_carrying_phonons_scattering": 14, "tunnelling_percent_of_conductivity": 5}, "structure": {"cell": {"a": 5.159, "c": 14.804}, "sites": [["W", "3a", 0, 0, 0], ["Mo", "3b", 0, 0, 0.5], ["F", "18f", -0.0006, 0.3571, 0.2493]], "relaxed_in": "r²SCAN+U (U = 3 eV on W and 2.7 eV on Mo)", "starting_structure": "a calculated one from the Alexandria database"}, "ground_state": {"method": "r²SCAN+U", "program": "dft", "energy_above_hull_meV_per_atom": 0, "magnetic_order": "ferrimagnetic"}, "notes_on_the_results": {"notes": ["The conductivity would be 16% higher without four-phonon scattering, and 2% lower in the relaxation-time approximation.", "Our own correction for the longest sound waves, which phono3py's mesh samples poorly, gives 7% of the conductivity.", "The grains' walls are taken to scatter every phonon. The conductivity in grains includes 0.37 W/(m K) of tunnelling, which was calculated again with the walls' scattering added to the modes' widths. The values by axis within one grain include tunnelling.", "Tunnelling isn't calculated again for the mean values without four-phonon scattering and with one isotope of each element, but is held at 0.37 W/(m K).", "By the fitted force constants, the lowest optical mode at Γ is 116 cm⁻¹, with 100% of its kinetic energy on F; and the lowest mode of the waves that double the cell, at q = (0, 1/2, 1), is 61 cm⁻¹, with 55% of its kinetic energy on W, 24% on Mo and 21% on F. A mode can be low because its atoms are heavy, so these shares needn't show which atom is held most loosely.", "A separate calculation of its harmonic spectrum, by frozen waves, found no imaginary mode at its own wavevectors."]}, "run_times": {"this_property": ["Drawing of randomly displaced supercells: 1 s on 4 vCPUs (AMD EPYC).", "r²SCAN+U single point, 126 runs (spin-polarised): from 9 s (24 atoms, 18 k-points) to 19 s (40 atoms, 9 k-points) on 16 vCPUs (AMD EPYC), summing to 27 min.", "r²SCAN+U single point, 48 runs (spin-polarised): from 14 s (24 atoms, 9 k-points) to 27 s (32 atoms, 9 k-points) on 4 vCPUs (AMD EPYC), summing to 15 min.", "PBEsol+U single point, 2 runs (8 atoms, spin-polarised): 6 s (98 k-points) and 12 s (7×7×7 k-mesh) on 4 vCPUs (AMD EPYC).", "PBEsol+U relaxation (8 atoms, 98 k-points, spin-polarised, 7 steps): 14 s on 4 vCPUs (AMD EPYC).", "PBEsol+U single point with band energies, 2 runs (8 atoms, 7×7×7 k-mesh, spin-polarised): 13 s (bands at 13 k-points) and 20 s (bands at 92 k-points) on 4 vCPUs (AMD EPYC).", "PBEsol+U DFPT permittivity and Born charges with their ground state (8 atoms, 98 k-points, further k-points of its own for the field's response, spin-polarised): 13 s on 16 vCPUs (AMD EPYC).", "phono3py and FourPhonon, phonon Boltzmann transport with three-phonon scattering and randomly sampled four-phonon processes, after a fit of force constants to given forces (8 atoms, 1,089 three-phonon q-points): 2.7 min on 16 vCPUs (Intel Xeon).", "Together these used 9.1 vCPU-hours."]}}